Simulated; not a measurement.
{"step": "CH3CH(CH3)OH* → CH3C(CH3)OH* + H*", "covered_by": "CH2CHCHCH2*, 2 in the cell, or 2.0 a nm²", "face": "Ru(0001)", "about": "Part of a network of reactions for the thermal atomic layer deposition of Ru on itself. The slab was cut from the crystal at rev-vdW-DF2's lattice (a = 2.711, c = 4.276 Å), and is 6.4 Å thick, with its lowest 50% of atoms held. In rev-vdW-DF2's tests of this slab with Cl, CO and an adatom, a finer k-mesh than the energies' moved an energy of adsorption by up to 0.01 eV (0.5%), a wider cell (where the site was the same) by 0.01 eV (0.6%), and more held layers by 0.07 eV (3.3%), where the percentages are of those energies' mean size.", "method": "Plane-wave PAW DFT in our DFT code. rev-vdW-DF2 made the structures and vibrations, from starts that learned potentials proposed, and r²SCAN+rVV10, optB88-vdW and RPBE are single points on those structures. optB88-vdW is close kin to rev-vdW-DF2, so their agreement shows little. RPBE has no dispersion, so it binds large fragments too weakly, to the slab and to each other. A star marks what is adsorbed. Energies are electronic, with no zero-point energy unless they say so. PET-MAD ran with D3 dispersion. The slab is Ru64, with its lowest 32 atoms held, in a cell of 1.02 nm² by 25 Å, with a dipole correction. Its k-mesh is 2×2 shifted for structures and 3×3 shifted for energies, which are extrapolated from a Gaussian smearing of 0.2 eV. Each energy had a search for lower electronic states. rev-vdW-DF2's also tested for a magnet, and the other methods have spin only where it found one. In a bond or a structure the slab's atoms are marked (s) and the layer's (l), and z is from the slab's highest atom under the layer alone. Atoms count as bonded within 1.22 times the sum of their covalent radii plus 0.1 Å, and hollows of different stacking aren't told apart. Wavenumbers are with the slab held still, so by the reduced mass the stretch of a bond to one of its atoms is too low, by up to about half where that atom is much the lighter. The layer is held still too, so the stretch of a heavy atom's bond to one of its light atoms can be several times too low. The layer's copies are spectators, and whatever the equation names is added to them. Every structure has that same count, which stay whole on the slab but are arranged anew, and its energy is taken against the layer alone, as its own search arranged it, which needn't be the lowest way. What is added can squeeze the spectators into the rest of a small cell, which can cost more than on a wide face at this coverage. Only a metal atom that is added, bare or in a complex, may bond to spectators, and not if one of its ligands is their like. Any other bond to one counts as another species, and so as another step. Whether such a layer would form, or last at a process's temperature, isn't tested here. Each reactant and product is at its lowest found, in a cell of its own with the whole layer.", "the_layer_alone_in_rev-vdW-DF2": {"copies_by_their_bonds": {"C to 1 Ru (×2); C to 2 Ru; C to 3 Ru": 2}}, "search": "The learned potential PET-MAD began 18 scans and 40 guesses with the bonds half made, tried tops in 112 further arrangements of the spectators, and refined the lowest. DFT tried 3 of its lowest paths, and a lower one may exist. Moves between sites, of the spectators too, are taken to be faster than the step.", "known_errors": ["Against 15 barriers of small molecules on Ru, Rh, Ir and NiAl, derived from measurements (three are those of functionals that match molecular beams, one of them RPBE), the mean absolute error was 0.41 eV (46% of the mean size) in rev-vdW-DF2, 0.50 (55%) in r²SCAN+rVV10, 0.35 (39%) in optB88-vdW and 0.16 (18%) in RPBE. On average rev-vdW-DF2 put the 7 from the gas 0.56 eV (77%) too low, the 5 splittings on the surface 0.29 eV (31%) too low and the 3 recombinations 0.28 eV (22%) too high. In rev-vdW-DF2, 29 differences between them of over 0.2 eV (0.87 on average) were 58% off, and 86% had the right sign. So rev-vdW-DF2 missed our pass mark (0.2 eV and 25%, with differences under 50% off and 85% right in sign). RPBE met it. Trends between faces are barely tested. No measured case had a halogen, a precursor or a large ligand, or was on Mo or a silicide.", "That check is of clean faces. Among spectators only two values were checked, water's binding among O on Ru and CO's barrier to burning among O on Rh (with 0.44 of a layer, against the measured 0.5), and the mean absolute error was 0.18 eV (20% of the mean size) in rev-vdW-DF2, 0.33 (37%) in r²SCAN+rVV10, 0.18 (21%) in optB88-vdW and 0.27 (30%) in RPBE. These are too few for a pass.", "A lower arrangement may exist. A fragment that is no step's reactant has seldom had such a start.", "Of 161 random states and tops on covered faces, a search twice as long from another seed found one lower by over 0.1 eV for 29 (18%), by 1.12 eV at most, and only a higher one for 25. It found one for 1 of the 2 that had none.", "In 14 random cases with no spin in the narrower cells, VASP's r²SCAN+rVV10 gave the saddles' heights over their two ends within 0.008 eV of this program's on average (1.0% of their mean size), and 0.04 eV at worst."], "outcome": "The top is a saddle that was converged on DFT's forces, with a negative curvature along its mode. DFT relaxations from its two sides gave the structures before and after it. Those could stop at 0.05 eV/Å, so either may be a shelf and no true minimum.", "top_above_the_reactants_eV": {"covered": {"rev-vdW-DF2": 0.95, "r²SCAN+rVV10": 0.89, "optB88-vdW": 1.02, "RPBE": 1.37, "range": "0.48 eV, 45% of their mean size (0.13 eV without RPBE)"}, "clean": {"rev-vdW-DF2": 0.81, "r²SCAN+rVV10": 0.78, "optB88-vdW": 0.92, "RPBE": 1.16}}, "top_above_the_free_molecule_eV": {"covered": {"rev-vdW-DF2": 0.23, "r²SCAN+rVV10": 0.06, "optB88-vdW": 0.19, "RPBE": 1.63, "range": "1.57 eV, 298% of their mean size (0.17 eV without RPBE)", "signs": "agree"}, "clean": {"rev-vdW-DF2": -0.1, "r²SCAN+rVV10": -0.32, "optB88-vdW": -0.05, "RPBE": 1.14}}, "rise_of_the_top_from_the_clean_face_eV": {"rev-vdW-DF2": 0.33, "r²SCAN+rVV10": 0.39, "optB88-vdW": 0.24, "RPBE": 0.49, "range": "0.25 eV, 69% of their mean size (0.15 eV without RPBE)", "signs": "agree"}, "rates": {"about": "By transition-state theory, at kT/h over the highest in free energy of the top and the two sides, with no tunnelling, diffusion or count of equivalent paths. Where two fragments meet, a constant is per site, and is to be multiplied by both coverages. The adsorbate's atoms vibrate harmonically on a rigid slab, with imaginary modes and those under 50 cm⁻¹ raised to that, which understates the entropy of what is loosely bound. They leave out the layer's own vibrations and the entropy of its arrangements. The products apart have no energy here, so no rise to them is counted.", "°C": [200, 300, 400], "forward": {"rev-vdW-DF2_zero_point_change_to_the_top_eV": -0.18, "rev-vdW-DF2_prefactor_over_the_top_at_300_°C_per_s": "1.2e+12", "log10_rate_constant_per_s": {"rev-vdW-DF2": [3.9, 5.3, 6.4], "r²SCAN+rVV10": [4.4, 5.8, 6.8], "optB88-vdW": [3.0, 4.7, 5.8], "RPBE": [-0.6, 1.6, 3.3], "range": [5.0, 4.2, 3.5], "range_without_RPBE": [1.4, 1.1, 1.0]}}, "from_the_gas": {"about": "Of an ideal gas that is trapped at every collision, and then either leaves or takes this step, on 15 sites a nm². It assumes a free way to where the path begins, which may be a ready hole in the layer, so the real chance may be orders of magnitude lower.", "collisions_per_site_and_s_at_10_Pa": [10000.0, 9500.0, 8700.0], "log10_chance_per_collision_if_the_way_in_is_free": {"rev-vdW-DF2": [-5.8, -5.5, -5.3], "r²SCAN+rVV10": [-4.0, -4.0, -4.0], "optB88-vdW": [-5.4, -5.1, -5.0], "RPBE": [-20.7, -17.8, -15.8], "range": [16.7, 13.8, 11.8], "range_without_RPBE": [1.8, 1.5, 1.3]}}}, "in_rev-vdW-DF2": {"apart": {"CH3CH(CH3)OH*": "O to 1 Ru", "H*": "H to 3 Ru"}, "along_the_path": {"before": {"eV_against_the_top_on_the_structures_mesh": -0.85, "parting_C5–H6_Å": 1.12, "bonded": "no bond to the slab"}, "top": {"eV_against_the_top_on_the_structures_mesh": 0.0, "parting_C5–H6_Å": 1.53, "bonded": "C to 1 Ru; H to 1 Ru; O to 1 Ru"}, "after": {"eV_against_the_top_on_the_structures_mesh": -0.64, "parting_C5–H6_Å": 2.35, "bonded": "C to 1 Ru; H to 3 Ru; O to 1 Ru"}}, "at_the_top": {"bonds_to_the_slab_Å": {"C5–Ru(s)": [2.44], "H6–Ru(s)": [1.68], "O11–Ru(s)": [2.38]}, "own_bonds_Å": {"C1–C5": 1.51, "C5–C7": 1.53, "C5–O11": 1.45}, "bader_charge_e": -0.2, "bader_charges_e": {"C1": 0.04, "C5": 0.31, "C7": 0.02, "O11": -1.04}, "work_function_eV": {"the_layer_alone": 3.98, "with_it": 3.62}, "wavenumbers_cm-1": "938i 81 95 123 183 198 250 271 310 378 418 479 493 556 756 897 927 968 1061 1071 1123 1281 1333 1347 1371 1401 1428 1437 1831 2849 2898 2914 2977 2998 3003 3229", "to_the_nearest_spectators_Å": ["H4–H(l) 2.13", "O11–H(l) 2.43"], "structure_Å": "C1 0.00 0.00 2.84; H2 0.75 0.80 2.84; H3 -0.10 -0.40 3.87; H4 0.38 -0.81 2.19; C5 -1.34 0.51 2.36; H6 -1.81 1.52 1.30; C7 -1.92 1.47 3.40; H8 -1.99 0.96 4.37; H9 -2.92 1.83 3.11; H10 -1.26 2.35 3.51; O11 -2.21 -0.64 2.24; H12 -3.14 -0.31 2.08; Ru(s) -0.86 0.99 0.02; Ru(s) -2.22 -1.33 -0.04; H(l) 2.29 -1.66 2.62; H(l) -1.68 -2.98 2.60"}}, "notes": ["In RPBE the reactant lies above the free molecule at this structure, so barriers and rates from that state mean little there."], "doubts": ["The barrier to getting through the layer from the gas has no estimate here, and may be what limits this step."], "run_times": ["a search for a fragment's layers with the learned potential PET-MAD (124 atoms): 1,649 s on 16 vCPUs (AMD EPYC).", "anneals by molecular dynamics, and relaxations with a learned potential, and not DFT (84 atoms): 85 s on one shared H100.", "relaxations with a learned potential, and not DFT (84 atoms): 1 s on one shared H100.", "rev-vdW-DF2 relaxation of a slab in our DFT code, 4 runs (84 atoms): 66 to 121 s each on 16 vCPUs (AMD EPYC).", "rev-vdW-DF2 single point on a slab in our DFT code, with a search for lower electronic states, 3 runs (84 to 96 atoms): 29 to 366 s each on 16 vCPUs (AMD EPYC).", "a search for a fragment's poses with the learned potential PET-MAD (76 atoms): 499 s on 16 vCPUs (AMD EPYC).", "a search for a step's saddles with the learned potential PET-MAD, 2 runs (76 to 96 atoms): 849 to 1,214 s each on 16 vCPUs (AMD EPYC).", "a search for a fragment's poses among spectators with the learned potential PET-MAD (96 atoms): 352 s on 16 vCPUs (AMD EPYC).", "rev-vdW-DF2 search for a saddle and its ends in our DFT code, with the learned potential PET-MAD choosing the steps (96 atoms): 1,480 s on 16 vCPUs (Intel Xeon).", "r²SCAN+rVV10 single point on a slab in our DFT code, with a search for lower electronic states, 2 runs (84 to 96 atoms): 136 to 207 s each on 16 vCPUs (AMD EPYC).", "optB88-vdW single point on a slab in our DFT code, with a search for lower electronic states, 2 runs (84 to 96 atoms): 49 to 50 s each on 16 vCPUs (AMD EPYC).", "RPBE single point on a slab in our DFT code, with a search for lower electronic states, 2 runs (84 to 96 atoms): 37 to 120 s each on 16 vCPUs (AMD EPYC, Intel Xeon).", "rev-vdW-DF2 force constants of an adsorbate by finite differences in our DFT code, 2 runs (96 atoms): 873 to 1,084 s each on 16 vCPUs (Intel Xeon)."]}